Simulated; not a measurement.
{"series": "V on W's site in different crystals", "what_changes": "the host, in order of its band gap", "about": "These values are gathered from the members' own records, and the series may have further members that aren't given here. A pair of members is compared in the methods that have both. The methods disagree on it if two put it in opposite orders, each by more than any stated margin, and it's otherwise too close to tell if one is within that margin. Signs are counted likewise. A percentage is null where the mean size is within the margin. Agreement between methods doesn't show that they're right.", "quantities": [{"quantity": "the acceptor level, at which it turns negative, in eV above the valence-band top", "methods_and_checks": ["Each member is one guest atom in a supercell at one k-point, corrected for the cell's size, and usually by a larger cell in r²SCAN, which in narrow gaps has four. With VASP its structures were searched for in PBEsol and relaxed in r²SCAN, with rVV10 where that is named. The hybrids HSE06 and DD-RSH-CAM, in our DFT code, start mainly from those and from each other's, and r²SCAN's levels are set against HSE06's band edges, so the three aren't independent. Spin–orbit coupling is left out. Where an element has several sites, members may be on different ones. A value that isn't settled is left out, and the members' own records have further doubts. On 104 measured levels r²SCAN was 14% of the gap off on average, which passed our mark. It missed on 3d metals on a site and in Ge. On 105 measured levels HSE06 was 13% of the gap off on average, which passed our mark. It missed on 3d metals on a site, on interstitials and in Ge. On 98 measured levels DD-RSH-CAM was 16% of the gap off on average, which passed our mark. It missed on 3d metals on a site, on interstitials, in Ge, on single acceptors, on interstitial hydrogen and on 3d metals. The tests of the method as it's run here weren't blind: the calculation, and our rules for which values count, were refined after results on those cases had been seen, though nothing was fitted to them. In earlier blind tests against measurement, all three passed our mark on hydrogen and missed it on single donors, and r²SCAN passed it on 3d metals and missed it on single acceptors. A level in the gap is never negative, so the tally of signs says nothing here."], "members": [{"member": "WSe2 (P6_3/mmc)", "note": "It has no larger supercell.", "r²SCAN+rVV10": 0.25, "HSE06": 0.2, "DD-RSH-CAM": 0.28}, {"member": "WS2 (P6_3/mmc)", "note": "A hydrogen-like model gives it in r²SCAN+rVV10 and HSE06.", "r²SCAN+rVV10": 0.09, "HSE06": 0.09, "DD-RSH-CAM": 0.21}], "agreement": {"margin": 0.05, "all methods": {"on_each_member's_sign": {"agree": 2, "disagree": 0}, "on_each_pair's_order": {"agree": 1, "disagree": 0}}, "HSE06 against r²SCAN+rVV10": {"on_each_member's_sign": {"agree": 2, "disagree": 0}, "on_each_pair's_order": {"agree": 1, "disagree": 0}, "mean_difference": -0.025, "mean_absolute_difference_as_percent_of_the_mean_size": 14.7, "mean_absolute_difference_in_changes_between_members_as_percent_of_their_mean_size": 31.2}, "DD-RSH-CAM against r²SCAN+rVV10": {"on_each_member's_sign": {"agree": 2, "disagree": 0}, "on_each_pair's_order": {"agree": 1, "disagree": 0}, "mean_difference": 0.075, "mean_absolute_difference_as_percent_of_the_mean_size": 44.1, "mean_absolute_difference_in_changes_between_members_as_percent_of_their_mean_size": 56.2}}}, {"quantity": "formation energy from the elements at 0 K, with the Fermi level in mid-gap, in eV", "methods_and_checks": ["The guest comes from its element at 0 K, and any atom that it replaces returns to its own, so no compound limits their chemical potentials. The Fermi level is in the middle of HSE06's gap, and each method has its own lowest charge there. The elements have r²SCAN's structures and magnetic orders in each method, but for weak moments and moves worth under 0.05 eV, and any change that r²SCAN found in a larger supercell is added in each. Unless it's noted otherwise, the r²SCAN and rev-vdW-DF2 values are VASP's, shifted by our DFT code's difference from it on single points in r²SCAN. The HSE06 value comes from the same code and supercells as its levels, with no dispersion forces. The rev-vdW-DF2 value comes from single points in VASP on r²SCAN's structures and spins, at each charge within 0.5 eV of the lowest in r²SCAN. HSE06's and rev-vdW-DF2's formation energies haven't been checked against measurements."], "members": [{"member": "WSe2 (P6_3/mmc)", "note": "HSE06's value rests on elemental V and W, and a hybrid is poorly suited to a metal with partly filled d bands. It has no larger supercell.", "r²SCAN+rVV10": -0.9, "HSE06": -0.92, "rev-vdW-DF2": -0.79}, {"member": "WS2 (P6_3/mmc)", "note": "HSE06's value rests on elemental V and W, and a hybrid is poorly suited to a metal with partly filled d bands.", "r²SCAN+rVV10": -0.9, "HSE06": -0.98, "rev-vdW-DF2": -0.82}], "agreement": {"margin": 0.1, "all methods": {"on_each_member's_sign": {"agree": 2, "disagree": 0}, "on_each_pair's_order": {"agree": 0, "disagree": 0, "too_close_to_tell": 1}}, "HSE06 against r²SCAN+rVV10": {"on_each_member's_sign": {"agree": 2, "disagree": 0}, "on_each_pair's_order": {"agree": 0, "disagree": 0, "too_close_to_tell": 1}, "mean_difference": -0.05, "mean_absolute_difference_as_percent_of_the_mean_size": 5.6, "mean_absolute_difference_in_changes_between_members_as_percent_of_their_mean_size": null}, "rev-vdW-DF2 against r²SCAN+rVV10": {"on_each_member's_sign": {"agree": 2, "disagree": 0}, "on_each_pair's_order": {"agree": 0, "disagree": 0, "too_close_to_tell": 1}, "mean_difference": 0.095, "mean_absolute_difference_as_percent_of_the_mean_size": 10.6, "mean_absolute_difference_in_changes_between_members_as_percent_of_their_mean_size": null}}}]}